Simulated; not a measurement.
{"property": "adsorption energy", "adsorbate": "GaMe3", "adsorbate_name": "trimethylgallium", "adsorbate_formula": "C3H9Ga", "surface": "bare RuAl(110)", "series": ["Adsorption of compounds of Ga on bare RuAl(110), changing the ligands", "Adsorption of the compounds MMe3 on bare RuAl(110), changing the central atom M", "Adsorption of GaMe3 on bare silicides and aluminides, changing the compound"], "definition": "The energy of the slab with one adsorbate, less those of the relaxed clean slab and the free adsorbate, so that a negative one means binding. It has no zero-point, thermal or spin–orbit term.", "method": "Plane-wave PAW DFT, with a dipole correction and Gaussian smearing of 0.2 eV, extrapolated to none. r²SCAN+rVV10 relaxed the slabs at a cutoff of 570 eV with a shifted 2×2 mesh, and their energies are single points with a Γ-centred 3×3 mesh. rev-vdW-DF2 and vdW-DF2 each relaxed the lowest structure and its references again, with no search of its own (so a looser form may be lower in it) and with the slab scaled to its own lattice, at 510 eV (570 for vdW-DF2). The free adsorbate is in a box, at Γ with 0.01 eV of smearing, relaxed from a conformer that the learned potential OrbMol chose. The DFT code's cutoffs are the middle of a smooth edge, and its single points have its search for lower electronic states. The slab's runs have no spin, though r²SCAN+rVV10 would lower the clean one's free energy at this smearing by 0.04 eV by making it magnetic, which is probably an artefact.", "slab": "The slab was cut from the bulk crystal, with 4 atomic layers. The lowest 2 are held at the bulk's places. Its cell has 32 Ru and 32 Al, and one adsorbate on one side, which is 1.00 per nm².", "search": "The learned potential PET-MAD with D3 and another learned potential proposed poses from 240 starts and 48 further moves. DFT took a few steps in 13 trials, and went on to relax 4. The search was for the whole molecule, and didn't look for its reactions, whose products may lie much lower. Starts were put in contact, so a barrier may lie between the gas and a structure here.", "known_errors": "Against 16 measured energies of NH₃ and small organic molecules on Cu, Ag, Au and Pt, r²SCAN+rVV10 failed our check. It missed them by 0.22 eV on average (31% of their mean), always binding too strongly, and changes between like cases by 0.22 eV (42%). The other methods' errors in the energies were 11% in rev-vdW-DF2, 34% in vdW-DF2 and 55% in RPBE (4 cases). None of those adsorbates had Ga. Against the RPA on its own structures, on Cu, Ru, Mo and TiN, r²SCAN+rVV10 bound molecules more strongly by 0.42 eV on average (44%, in 38 cases), and atoms and radicals by 0.45 eV (12%, in 17). rev-vdW-DF2 did so by 21% and 13%. In 70 random cases, two searches that were at least as thorough as this one differed by over 0.05 eV in five (by up to 1.2 eV, or about 50%), and in a sixth only one of them found a minimum with the molecule whole. So a lower structure is missed in a few per cent or more. In 25 cases, 1.3 to 2 times the area moved the energy by 0.02 eV on average (1%), and 0.19 at most. On ten metallic faces two more held layers moved CO's and O's energies by 0.06 eV on average (2%), and by 0.13 at most.", "adsorption_energy_eV": {"r²SCAN+rVV10": -1.8, "rev-vdW-DF2": null, "vdW-DF2": null}, "why_null": {"rev-vdW-DF2": "It didn't keep this form in that functional. It is split into CH3Ga (bonded to the surface's Ru) and 2 × CH3 (bonded to the surface's Ru). Within the adsorbate 2 Ga–C bonds opened.", "vdW-DF2": "It didn't keep this form in that functional. It is split into C2H6Ga (bonded to the surface's Ru) and CH3 (bonded to the surface's Ru). Within the adsorbate 1 Ga–C bond opened."}, "lower_product_from_another_start": {"about": "So in r²SCAN+rVV10 the whole adsorbate is at best metastable. The barrier to this wasn't calculated and may be high, and other products may lie lower.", "binding": "It is split into CH3Ga (bonded to the surface's Ru), CH3 (bonded to the surface's Ru) and CH3 (bonded to the surface's Al and Ru). Within the adsorbate 2 Ga–C bonds opened.", "energy_from_the_same_zero_eV": {"r²SCAN+rVV10": -3.15, "rev-vdW-DF2": -2.8, "vdW-DF2": -1.3}}, "log10_of_the_desorption_rate_per_s": {"about": "Only an estimate, which takes the binding energy for the barrier. Its prefactor of 1e16 per second is assumed, and could be off by two or three powers of ten. Each 0.1 eV of error in the energy is about another, and r²SCAN+rVV10 mostly binds too strongly, so the true rate is probably higher. A reaction may come first.", "150 °C": {"r²SCAN+rVV10": -5}, "300 °C": {"r²SCAN+rVV10": 0}}, "in_r²SCAN+rVV10": {"geometry": {"about": "A bond here is a distance within 0.4 Å of the sum of two covalent radii, or 0.3 Å with H.", "binding": "Its Ga is bonded to 1 Al and 2 Ru of the surface; 2 of its C are each bonded to 1 Ru of the surface.", "bonds_to_the_surface": {"adsorbate Ga (which had bonds to 3 C) to surface Ru": {"ang": [2.56, 2.63], "bond_index_ICOBI": [0.3, 0.24]}, "adsorbate C (which had bonds to 1 Ga and 3 H) to surface Ru": {"ang": [2.3, 2.57], "bond_index_ICOBI": [0.42, 0.15]}, "adsorbate Ga (which had bonds to 3 C) to surface Al": {"ang": [2.66], "bond_index_ICOBI": [0.35]}}, "height_of_its_lowest_Ga_over_the_outermost_Al_and_Ru_ang": 2.15, "its_most_changed_bonds_free_and_adsorbed_ang": {"Ga–C": [[1.96, 2.258], [1.96, 2.015], [1.96, 1.978]], "C–H": [[1.093, 1.115], [1.093, 1.111], [1.093, 1.089], [1.09, 1.093]]}, "angles_free_and_adsorbed_deg": {"at its bonded Ga": [[119.9, 120.0, 120.1], [100.9, 113.1, 113.1]]}, "largest_move_in_the_slab_but_for_H_ang": {"Ru": 0.22}, "shortest_distance_to_its_periodic_images_ang": 5.13}, "parts_of_the_energy_eV": {"straining_the_slab": 0.28, "straining_the_adsorbate": 1.73, "between_its_periodic_images_without_the_slab": -0.01, "joining_the_two_in_those_shapes": -3.8}, "rVV10's_term_within_the_whole_eV": -0.51, "bader_charges_e": {"net_on_the_adsorbate's_atoms": -0.3, "at_its_closest_bonds_before_and_after": {"adsorbate Ga (which had bonds to 3 C)": [1.31, 0.93], "surface Al": [1.72, 1.89], "adsorbate C (which had bonds to 1 Ga and 3 H)": [-0.41, -0.36], "surface Ru": [-1.84, -1.53]}}, "dipole_of_the_free_adsorbate_debye": 0.0, "work_function_clean_and_covered_eV": [4.82, 4.42], "d_band_centre_of_the_clean_site_from_the_fermi_level_eV": {"Ru": -0.92}, "other_relaxed_structures": [{"binding": "Its Ga is bonded to 1 Al and 2 Ru of the surface; 2 of its C are each bonded to 1 Ru of the surface.", "closest_bonds": ["adsorbate Ga (which had bonds to 3 C) to surface Ru, 2.67 Å", "adsorbate Ga (which had bonds to 3 C) to surface Ru, 2.68 Å"], "energy_from_the_same_zero_eV": -1.77}], "structure": {"about": "In Å, from the slab's nearest atom, with z along the outward normal.", "cell_ang": [[11.907, 0.0, 0.0], [-5.954, 8.42, 0.0], [0.0, 0.0, 27.0]], "adsorbate": ["Ga 1.59 0.67 1.99", "C 3.53 -0.45 2.27", "H 3.89 -1.48 2.28", "H 2.85 -0.47 3.16", "H 4.34 0.22 2.56", "C 1.90 2.25 3.15", "H 2.81 2.77 2.87", "H 1.97 1.94 4.19", "H 1.06 2.94 3.04", "C -0.03 -0.41 2.54", "H -0.87 -0.67 1.86", "H 0.31 -1.35 2.96", "H -0.50 0.21 3.30"], "nearest_atoms_of_the_slab": ["Ru 0.00 0.00 0.00", "Ru 3.10 -0.03 0.05", "Al -1.42 -2.16 -0.20", "Al 4.53 -2.16 -0.19", "Al 1.56 2.08 -0.25", "Ru -2.91 -0.04 -0.18", "Ru 6.02 -0.04 -0.18", "Al 4.54 2.09 -0.18", "Ru 3.04 4.20 -0.17", "Al 1.55 -2.09 -0.18", "Al -1.44 2.11 -0.17", "Ru 0.08 4.20 -0.18", "Ru 3.01 -4.24 -0.18"]}}, "orbital_levels_from_the_vacuum_eV": {"about": "An empty level within 1.2 eV of the vacuum is left out.", "r²SCAN+rVV10": {"free_adsorbate": {"highest_filled": -6.41}}}, "runs_below": "They are those on the slab with its adsorbate, and any that ran out of memory. The references' had like inputs, and are left out with their warnings. The first steps were stopped after six on purpose, which the DFT code can call a failure.", "run_times": ["relaxations with a learned potential, and not DFT (77 atoms): 25 s on one shared H100.", "search for poses with the learned potential PET-MAD-S 1.6.0 and D3 (77 atoms): 626 s on 16 vCPUs (Intel Xeon).", "r²SCAN+rVV10 first steps from several poses in the DFT code, 4 runs (77 atoms): 233 to 1,477 s each on 8 vCPUs (AMD EPYC, Intel Xeon).", "r²SCAN+rVV10 relaxation, 4 runs (77 atoms): 61 to 199 s each on 8 vCPUs (AMD EPYC, Intel Xeon).", "r²SCAN+rVV10 single point, 3 runs (77 atoms): 234 to 465 s each on 8 vCPUs (AMD EPYC).", "rev-vdW-DF2 relaxation, 2 runs (77 atoms): 239 to 720 s each on 8 vCPUs (AMD EPYC).", "rev-vdW-DF2 single point, 2 runs (77 atoms): 50 to 55 s each on 8 vCPUs (AMD EPYC, Intel Xeon).", "vdW-DF2 relaxation, 2 runs (77 atoms): 396 to 786 s each on 8 vCPUs (AMD EPYC, Intel Xeon).", "vdW-DF2 single point, 2 runs (77 atoms): 83 to 159 s each on 8 vCPUs (AMD EPYC, Intel Xeon)."]}